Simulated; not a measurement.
{"formula": "C12H8N4NiO2", "space_group": "P2_1/c", "property": "band gap", "method": {"name": "HSE06, without phonons or spin–orbit coupling", "program": "dft", "known_error": "In our tests on 44 magnetic insulators of 3d metals, HSE06 missed the measured gap, mostly an edge of absorption, by 0.7 eV on average, and was usually too wide."}, "notes": ["Whether the gap is direct is judged in the zone of the magnetic cell, which is twice as large as the crystal's primitive cell and folds its bands.", "Excitations within a partly filled d shell can absorb light far below this gap.", "The remaining notes are on the crystal's structure and ground state.", "r²SCAN+rVV10 can choose the wrong magnetic order, or give one to a crystal that really has none."], "structure": {"cell": {"a": 4.826, "b": 10.552, "c": 10.779, "beta": 92.43}, "sites": [["Ni", "2a", 0, 0, 0], ["C", "4e", 0.0908, 0.2427, 0.145], ["C", "4e", 0.2234, 0.1724, 0.7254], ["C", "4e", 0.2455, 0.0735, 0.2618], ["C", "4e", 0.3777, 0.2179, 0.8277], ["C", "4e", 0.3896, 0.1516, 0.3451], ["C", "4e", 0.4593, 0.6307, 0.5897], ["O", "4e", 0.1979, 0.6501, 0.5806], ["N", "4e", 0.1001, 0.117, 0.1619], ["N", "4e", 0.4093, 0.0375, 0.9632], ["H", "4e", 0.0245, 0.7259, 0.9378], ["H", "4e", 0.2095, 0.0714, 0.7086], ["H", "4e", 0.2483, 0.5285, 0.7734], ["H", "4e", 0.5103, 0.1115, 0.4227]], "relaxed_in": "r²SCAN+rVV10", "starting_structure": "a measured one from the Crystallography Open Database"}, "values": {"band_gap_eV": 3.04, "gap_type": "direct", "least_direct_gap_eV": 3.04}, "ground_state": {"method": "r²SCAN+rVV10", "program": "dft", "energy_above_hull_meV_per_atom": 233, "band_gap_eV": 2.04, "magnetic_order": "antiferromagnetic"}, "run_times": {"this_property": ["HSE06 single point with band energies (108 atoms, 6 k-points, bands at 6 k-points, spin-polarised): 1.9 min on 32 vCPUs (AMD EPYC)."]}}